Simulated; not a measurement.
{"formula": "CeCo3B2", "space_group": "P6/mmm", "property": "relaxed structure and ground state", "method": {"name": "PBE0", "program": "dft", "in_general": "The crystal is relaxed with density functional theory in a plane-wave PAW code, using PBE0, a hybrid functional with a quarter of exact exchange, with spin. DFT starts from a learned potential's guess (PET-MAD or PET-OMat) where that lies near the starting structure, and from the starting structure too where the guess goes far. A few collinear magnetic orders are tried wherever a moment survives, and the relaxation keeps the starting symmetry unless such an order lowers it. All this is at 0 K, for perfectly ordered crystals, without zero-point energy, spin–orbit coupling, a Hubbard U or long-range dispersion forces. Here r²SCAN relaxes each crystal first and searches its magnetic orders. PBE0 then relaxes it again on a coarser k-mesh, and its energy is corrected to the usual mesh by the change that r²SCAN shows between the two. In HSE06, where we tested it, that leaves an error of about 2 meV per atom in an insulator, and up to 20 in a metal. Where both functionals give a crystal no moments and a gap of over 0.15 eV, and r²SCAN shows that the coarser mesh displaces its structure, that is corrected in the same way.", "caveats": ["Elemental Ce has several states of the f electrons in PBE0, and we haven't checked that the lowest is found. So a formation energy is less sure than usual.", "The hcp Co that was compared keeps the crystal's symmetry. In our tests in HSE06, a state of its d orbitals with lower symmetry lay up to 0.11 eV per atom below that, though still above fcc Co."]}, "notes": ["Ce's 4f electrons are in the valence. Functionals often place such levels poorly, and we haven't tested PBE0 on them.", "PBE0 began from r²SCAN's result, and ran on a coarser k-mesh. Its energy is corrected to the usual mesh by the change that r²SCAN shows between the two, which in a metal leaves it uncertain by 5 to 20 meV per atom.", "The hcp Co that was compared keeps the crystal's symmetry. In our tests in HSE06, a state of its d orbitals with lower symmetry lay up to 0.11 eV per atom below that, though still above fcc Co.", "Elemental Ce has several states of the f electrons in PBE0, and we haven't checked that the lowest is found. So a formation energy is less sure than usual."], "caution": "Some of these results are doubtful; see the notes after them.", "values": {"volume_Å3_per_atom": 11.59, "density_g_per_cm3": 8.08, "formation_energy_eV_per_atom": -0.26, "band_gap_eV": 0.0, "magnetic_order": "ferrimagnetic", "net_spin_moment_μB_per_formula_unit": 0.09, "largest_atomic_spin_moment_μB": 1.44}, "structure": {"cell": {"a": 5.232, "c": 2.934}, "sites": [["Ce", "1a", 0, 0, 0], ["Co", "3g", 0.5, 0, 0.5], ["B", "2c", "1/3", "2/3", 0]], "relaxed_in": "PBE0", "starting_structure": "a measured one from the Crystallography Open Database", "before_relaxation": {"space_group": "P6/mmm", "cell": {"a": 5.061, "c": 3.038}, "sites": [["Ce", "1a", 0, 0, 0], ["Co", "3g", 0.5, 0, 0.5], ["B", "2c", "1/3", "2/3", 0]]}}, "measured": ["Measured at an unlisted temperature: a = 5.061 Å and c = 3.038 Å (Monatshefte für Chemie 104, 1623, 1973; COD 1510931). The relaxed volume is 3.2% larger."], "notes_on_the_results": {"notes": ["Relaxed CeCo₃B₂: space group P6/mmm, 6 atoms in the primitive cell, 11.59 Å³ per atom, 8.08 g/cm³", "Neighbours: Ce has 2 Ce at 2.93 Å, 12 Co at 3.00 Å and 6 B at 3.02 Å. Co has 4 B at 2.11 Å, 4 Co at 2.62 Å and 4 Ce at 3.00 Å [2 more Co at 2.93 Å]. B has 6 Co at 2.11 Å and 3 Ce at 3.02 Å [BCo₆Ce₃ tricapped trigonal prism].", "Formation energy: −0.260 eV per atom, from double hcp Ce (space group P6_3/mmc, ferromagnetic in the lowest state that our search found in PBE0; PBE0 puts this form 16 meV per atom lower than fcc Ce), ferromagnetic fcc Co (space group Fm-3m; PBE0 puts this form 130 meV per atom lower than hcp Co) and α-rhombohedral B (space group R-3m).", "Magnetism: ferrimagnetic, with a net moment of 0.09 μB per formula unit (μ₀M = 0.016 T). Co spins are opposed in 2/3 of the Co–Co pairs at 2.62 Å and in none at 2.93 Å. The moments within atomic spheres, whose radii are about 0.4 of each atom's shortest bond and so grow with it, are Ce 1.04; Co 1.44 and −1.37; B 0.03 μB. This order is the lowest that a search in r²SCAN found from 13 collinear starts. In r²SCAN itself, the best order with opposed spins lies 24 meV per Ce or Co atom below parallel spins.", "The d or f electrons can settle in several states. Started with a U on them, they end 49 meV per atom lower than from the usual start, before PBE0 moves any atom, and that state is given. The U itself isn't in the result. In a magnetic alloy or element, PBE0 has several states of the d orbitals, and one of lower symmetry may lie below this one. In our tests in HSE06 one did in four of eight such metals, by 0.04 to 0.21 eV per atom.", "r²SCAN had relaxed the crystal to 10.98 Å³ per atom.", "Band gap (PBE0): none, so it is a metal."], "on_the_method": {"caveats": ["The U itself isn't in the result. In a magnetic alloy or element, PBE0 has several states of the d orbitals, and one of lower symmetry may lie below this one. In our tests in HSE06 one did in four of eight such metals, by 0.04 to 0.21 eV per atom."]}}, "run_times": {"this_calculation": ["r²SCAN single point, 23 runs: from 10 s (6 atoms, 588 k-points, spin-polarised, light settings) to 2.5 min (12 atoms, 288 k-points, spin-polarised, light settings) on 4 vCPUs, summing to 17 min.", "r²SCAN single point, 5 runs (spin-polarised): from 29 s (6 atoms, 1,400 k-points) to 1.7 min (12 atoms, 850 k-points) on 16 vCPUs, summing to 6.0 min.", "r²SCAN relaxation (6 atoms, 768 k-points, 6 steps): 47 s on 4 vCPUs (Intel Xeon).", "r²SCAN relaxation, 2 runs (spin-polarised): 88 s (6 atoms, 832 k-points, 8 steps) and 1.8 min (12 atoms, 270 k-points, 7 steps) on 16 vCPUs.", "PBE0 single point, 5 runs (6 atoms, 225 k-points): from 27 s to 11 min (spin-polarised) on 16 vCPUs, summing to 28 min.", "PBEsol+U single point, 5 runs (6 atoms, 45 k-points, spin-polarised): 3 to 12 s each on 4 vCPUs (AMD EPYC), summing to 33 s.", "PBEsol+U search for the lowest filling of the orbitals, 2 runs (6 atoms, 45 k-points, spin-polarised, light settings): 11 to 13 s each on 4 vCPUs.", "PBE0 relaxation, 2 runs (6 atoms, 225 k-points, spin-polarised): 3.3 min (5 steps) and 42 min (7 steps) on 16 vCPUs.", "Together these used 23 vCPU-hours."]}}